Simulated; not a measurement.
{"formula": "BiSbTe2S", "space_group": "R3m", "property": "infrared spectrum", "method": {"name": "r²SCAN+rVV10, from the harmonic vibrations at Γ and the Born charges, with the response to a field in r²SCAN", "program": "dft", "known_error": "In our tests of r²SCAN on 200 measured infrared and Raman lines of 41 crystals, half of the frequencies were within 1.6% and nine in ten within 7%, soft ones worst, but no intensity was compared with a measurement."}, "notes": ["By symmetry, the optical modes are 4A1 + 4E, seen in both Raman and infrared spectra.", "Only a few kinds of bond are examined in naming a mode's motion, so it may also stretch others.", "The lines are at their harmonic, transverse frequencies. Stability away from Γ wasn't calculated. Intensities are areas, averaged over directions and for a mole of the formula as it's written. A relative one has the largest as 100. Brackets give the direction of the field that is absorbed. Only the main shares of the kinetic energy are given.", "r²SCAN can greatly overstate the polar distortion of a salt of Pb or Bi, and the frequencies and the static permittivity may then be well off.", "The remaining notes are on the crystal's structure and ground state.", "The ground state's two gaps alone don't show whether spin–orbit coupling has inverted the bands.", "Without spin–orbit coupling, the gap in r²SCAN+rVV10 of a compound of Pb, Bi or Po can be far wider than the real one, as it is in PbTe and Bi₂Te₃.", "With spin–orbit coupling a gap in r²SCAN+rVV10 is usually too narrow, unless the bands are inverted, so it needn't be nearer the real one than the gap without."], "caution": "Some of these results are doubtful; see the notes after them.", "structure": {"cell": {"a": 4.206, "c": 30.29}, "sites": [["Bi", "3a", 0, 0, 0], ["Sb", "3a", 0, 0, 0.2211], ["Te", "3a", 0, 0, 0.3928], ["Te", "3a", 0, 0, 0.8311], ["S", "3a", 0, 0, 0.6092]], "relaxed_in": "r²SCAN+rVV10", "starting_structure": "a calculated one, made by putting other elements into a structure from the Materials Project or the Crystallography Open Database and relaxing it with the learned potential PET-OMat"}, "values": {"infrared_active_lines": 8, "strongest_line_cm-1": 77, "its_intensity_km_per_mol": 2911, "total_intensity_km_per_mol": 4599, "highest_polar_longitudinal_frequency_cm-1": 229, "lines": [{"frequency_cm-1": 38, "symmetry": "E (⊥ c)", "relative_intensity": 2, "raman_active": true, "kinetic_energy": "Sb 40%, Te 33%, Bi 28%"}, {"frequency_cm-1": 66, "symmetry": "A1 (∥ c)", "relative_intensity": 0, "raman_active": true, "kinetic_energy": "Te 55%, Bi 23%, Sb 22%"}, {"frequency_cm-1": 77, "symmetry": "E (⊥ c)", "relative_intensity": 100, "raman_active": true, "kinetic_energy": "Te 40%, Bi 25%, Sb 21%"}, {"frequency_cm-1": 116, "symmetry": "E (⊥ c)", "relative_intensity": 2, "raman_active": true, "kinetic_energy": "Te 68%, Sb 18%", "motion": "stretches Bi–Te and Sb–Te"}, {"frequency_cm-1": 153, "symmetry": "A1 (∥ c)", "relative_intensity": 1, "raman_active": true, "kinetic_energy": "Te 61%, Bi 35%", "motion": "stretches Bi–Te"}, {"frequency_cm-1": 166, "symmetry": "E (⊥ c)", "relative_intensity": 39, "raman_active": true, "kinetic_energy": "S 80%, Te 19%"}, {"frequency_cm-1": 179, "symmetry": "A1 (∥ c)", "relative_intensity": 0, "raman_active": true, "kinetic_energy": "Sb 46%, Te 42%", "motion": "stretches Sb–Te"}, {"frequency_cm-1": 205, "symmetry": "A1 (∥ c)", "relative_intensity": 15, "raman_active": true, "kinetic_energy": "S 89%"}]}, "ground_state": {"method": "r²SCAN+rVV10", "program": "dft", "energy_above_hull_meV_per_atom": 5, "magnetic_order": "none"}, "notes_on_the_results": {"notes": ["The Born charges, as means over directions and each element's atoms, are 5.18 for Bi, 5.44 for Sb, −2.54 for Te and −5.54 for S. A line's dipole needn't follow from the mean Born charges, since their principal values run from 2.73 to 6.40 for Bi, from 2.35 to 6.99 for Sb, from −3.43 to −0.55 for Te and from −6.56 to −3.50 for S.", "Spin–orbit coupling more than halves the gap in r²SCAN+rVV10, so these values, which leave it out, may be far off.", "The remaining notes are on the crystal's structure and ground state.", "The crystal's relaxation moved far from the starting structure."]}, "run_times": {"this_property": ["r²SCAN+rVV10 finite-difference Γ-point phonons with their ground state (5 atoms, 338 k-points): 47 s on 16 vCPUs (AMD EPYC).", "r²SCAN DFPT permittivity and Born charges with their ground state (5 atoms, 338 k-points, further k-points of its own for the field's response): 49 s on 16 vCPUs (AMD EPYC).", "Together these used 26 vCPU-minutes."]}}